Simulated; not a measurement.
{"fragment": "CH3CH2CH2", "formula": "C3H7", "face": "NiSi₂(111)", "about": "Part of a network of reactions for the thermal atomic layer deposition of NiSi2 on itself. The slab was cut from the crystal at rev-vdW-DF2's lattice (a = 5.437 Å), and is 10.9 Å thick, with its lowest 50% of atoms held and Si outermost. In rev-vdW-DF2 it had the lowest surface energy of 18 endings of 9 low-index faces that aren't polar, each in its smallest cell, at chemical potentials midway between those of the film's equilibria with its two neighbouring solids. In rev-vdW-DF2's tests of this slab with Cl, CO and an adatom, a finer k-mesh than the energies' moved an energy of adsorption by up to 0.02 eV (2.5%), a wider cell (where the site was the same) by 0.009 eV (1.1%), and more held layers by 0.01 eV (1.2%), where the percentages are of those energies' mean size.", "method": "Plane-wave PAW DFT. rev-vdW-DF2 made the structures and vibrations, from starts that learned potentials proposed, and r²SCAN+rVV10, optB88-vdW and RPBE are single points on those structures. optB88-vdW is close kin to rev-vdW-DF2, so their agreement shows little, and RPBE has no dispersion, so it binds large fragments too weakly. A star marks what is adsorbed. Each fragment is alone in its cell on a clean face, where a film that grows is crowded and rough. Energies are electronic, with no zero-point energy unless they say so. The slab is Ni36Si72, with its lowest 54 atoms held, in a cell of 1.15 nm² by 27.5 Å, with a dipole correction. Its k-mesh is 2×2 shifted for structures and 3×3 shifted for energies, which are extrapolated from a Gaussian smearing of 0.2 eV. Each energy had a search for lower electronic states. rev-vdW-DF2's also tested for a magnet, and the other methods have spin only where it found one. Free molecules and solids were relaxed in rev-vdW-DF2 too, in cells and meshes of their own, and each method has one cutoff for them and the slab. Atoms count as bonded within 1.22 times the sum of their covalent radii plus 0.1 Å, and hollows of different stacking aren't told apart. Wavenumbers are with the slab held still, so by the reduced mass the stretch of a bond to one of its atoms is too low, by up to about half where that atom is much the lighter.", "search": "The learned potential PET-MAD relaxed 112 starts, which were made by docking it at random sites. It then tried 64 changes to the lowest. Another learned potential relaxed 144 more starts. DFT relaxed 4 of the proposed structures.", "known_errors": ["Against 9 binding energies of H, O and small molecules on Ru, Rh and Ir, derived from measurements, the mean absolute error was 0.33 eV (29% of the mean size) in rev-vdW-DF2, 0.49 (43%) in r²SCAN+rVV10, 0.33 (29%) in optB88-vdW and 0.29 (25%) in RPBE. In rev-vdW-DF2, all of them were too strong. RPBE's error is mostly that of NH₃ and two alkanes, which it binds too weakly or not at all. In rev-vdW-DF2, 7 differences between them of over 0.2 eV (0.61 on average) were 25% off, and 100% had the right sign. So rev-vdW-DF2 missed our pass mark (0.2 eV and 25%, with differences under 50% off and 85% right in sign). Trends between faces are barely tested. No measured case had a halogen, a precursor or a large ligand, or was on Mo or a compound.", "A random 75 early fragments were searched again, about three times as hard and from another seed. In rev-vdW-DF2 that found a state over 0.1 eV lower (3% of a mean formation energy) in 6 of them, by at most 0.8 eV. The larger ones among them had had about 50 to 65 starts on PET-MAD, where later ones have 112."], "formation_energy_eV": {"reaction": "3 CH4(g) → CH3CH2CH2* + 2.5 H2(g)", "rev-vdW-DF2": 0.95, "r²SCAN+rVV10": 1.02, "optB88-vdW": 0.9, "RPBE": 1.77, "range": "0.87 eV, 75% of their mean size (0.12 eV without RPBE)", "signs": "agree"}, "in_rev-vdW-DF2": {"bonded": "C to 1 Si", "bonds_to_the_slab_Å": {"C1–Si(s)": [1.9]}, "own_bonds_Å": {"C1–C4": 1.53, "C4–C7": 1.53}, "bader_charge_e": -0.6, "bader_charges_e": {"C1": -0.65, "C4": 0.06, "C7": 0.03}, "work_function_eV": {"clean": 4.74, "with_it": 4.51}, "largest_move_of_a_slab_atom_Å": 0.05, "poses_and_their_eV_above_it_on_the_structures_mesh": [["C to 1 Si", 0.0], ["C to 1 Si", 0.07], ["C to 1 Si", 0.08]], "structure_Å": "C1 0.00 0.00 1.94; H2 -0.89 -0.60 2.21; H3 0.88 -0.61 2.21; C4 0.00 1.33 2.70; H5 -0.88 1.93 2.40; H6 0.89 1.92 2.41; C7 -0.01 1.13 4.22; H8 0.88 0.57 4.55; H9 -0.01 2.10 4.74; H10 -0.90 0.58 4.54; Si(s) 0.01 0.10 0.04"}, "run_times": ["a search for a fragment's poses with the learned potential PET-MAD (118 atoms): 1,198 s on 16 vCPUs (AMD EPYC).", "relaxations with a learned potential, and not DFT (118 atoms): 23 s on one shared H100.", "rev-vdW-DF2 relaxation of a slab, 5 runs (108 to 118 atoms): 33 to 223 s each on 16 vCPUs (AMD EPYC).", "rev-vdW-DF2 single point on a slab, with a search for lower electronic states, 3 runs (108 to 118 atoms): 26 to 586 s each on 16 vCPUs (AMD EPYC).", "r²SCAN+rVV10 single point on a slab, with a search for lower electronic states, 2 runs (108 to 118 atoms): 128 to 226 s each on 16 vCPUs (AMD EPYC, Intel Xeon).", "optB88-vdW single point on a slab, with a search for lower electronic states, 2 runs (108 to 118 atoms): 47 to 55 s each on 16 vCPUs (AMD EPYC).", "RPBE single point on a slab, with a search for lower electronic states, 2 runs (108 to 118 atoms): 45 to 61 s each on 16 vCPUs (AMD EPYC).", "rev-vdW-DF2 force constants of an adsorbate by finite differences in the DFT code, 2 runs (118 atoms): 536 to 945 s each on 16 vCPUs (AMD EPYC)."]}